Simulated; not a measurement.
{"material": "amorphous ZrO₂", "defect": "interstitial C", "method": "These results are calculated by density functional theory, in the hybrid HSE06 unless a key names another functional. The film is modelled by 6 periodic cells, with no surface, which were chosen from 12 for a low energy and a wide gap. First the learned potential PET-MAD-S 1.6 quenched them from the melt at about 70 K/ps, with springs to keep hot anions from pairing. r²SCAN then aged each by keeping whichever of over 100 local disturbances lowered it, and r²SCAN+rVV10 relaxed it to zero stress. Plain r²SCAN then relaxed its atoms once more. Each site is a random hollow of a cell. The film only relaxes about the defect, and isn't melted or annealed with it, so an impurity that was there during growth may be bonded otherwise. The search can move the defect by a bond or more, and to another place at each charge. Our plane-wave PAW DFT code relaxed each charge at fixed volume and spin, first in r²SCAN (500 eV) from distorted starts and from the neighbouring charges' structures, and then in HSE06 (450 eV) from the best of those, at Γ. Spin–orbit coupling and zero-point motion are left out. Charged cells have Kumagai and Oba's correction, and vertical levels that of Gake et al., both in our own code, with the film's dielectric constants from perturbation theory in r²SCAN, at Γ in one to three of its cells. A carrier that is trapped away from the defect gets a point charge of its own, even in a neutral cell. Where such a neutral has one pair and no spin, the defect's point charge is shifted by the dipole of the ions' moves. With a distant carrier the correction is rough, and can be off by more than the error stated below.", "known_error": "In our tests, mostly on vacancies, H and main-group guests in oxides and nitrides, a site's thermodynamic level in HSE06 moved by 0.05 eV in VASP at the same structures (root mean square), by 0.2 in a cell four times as large, and by 0.2 with 60% more starts, which moved a mean of six sites by 0.1. Most hardly moved, and a few by 1 eV or more. Those starts moved HSE06's vertical levels by 0.4 eV, and formation energies in both HSE06 and r²SCAN by 0.2, apart from two sites in Si₃N₄. Where we compared them, HSE06's gaps of such cells lay from about 1.5 eV under measured ones (SiO₂ and AlN) to about 1 over (Nb₂O₅), so whether a level near an edge is in a real film's gap isn't settled.", "check_against_measurements": "In HSE06, eleven vertical levels in amorphous oxides were 0.9 eV from measured absorption, photoemission and detrapping energies (root mean square), which misses our bar of 0.6, though an absorption also has the attraction that these leave out. The error in a change was 1.2 eV, against 2.1 for predicting none. HSE06's thermodynamic levels in two silicate glasses failed against redox potentials in melts: under 80% of pairs were in order, and changes were worse than predicting none. A melt compensates each charge and these cells don't, and the errors follow the defect's charge, by about 1 eV for each unit.", "definitions": "A level is the Fermi level at which two relaxed charges are equal in energy, whatever barrier lies between them. A vertical level keeps the atoms of its first charge, and has no attraction between electron and hole. Each method's edges are its own highest filled and lowest empty levels of the same cell with nothing added. They can be tail states, and they and the film's own traps can lie on the miscoordinated atoms that a fast quench leaves. U is the level at which a charge gains an electron less that at which it loses one. It is given only at sites where every carrier is on or beside the defect, and the spin on the C changes in both steps with no bond between anions made or broken, so its mean needn't be the difference of the mean levels. A carrier counts as spread if under about half of it lies in a sphere of 15 atoms' volume. So small a cell can't hold a shallow, hydrogen-like state. A state with no unpaired electron is spin-restricted. Each method has its own state of each charge, which is the lowest that it found before any correction, except that one with a spread carrier has to be 0.7 eV lower to count, and one with a carrier trapped elsewhere 0.5 eV. Charges that weren't tried can be lower, as the film itself can trap further carriers. A bond is any contact within 0.45 Å of the covalent radii's sum that no third atom bridges at over 80°. But two cations, or two anions, that have two N or O neighbours in common count as bonded only if they share a filled orbital near the gap. Formation energies have the Fermi level at the method's own valence edge, and exchange atoms with graphite. They leave out what the glass itself gained, where undoing the defect shows a gain. If the C held all the change, its formal valence would be the charge. An atom's spin or share is that in its Voronoi cell. Where a state lists contacts between the film's cations, two that have an N or O neighbour in common appear only if they share a filled orbital near the gap. A real bond can be missing from that list.", "charges_tried": ["+4", "+3", "+2", "+1", "0", "−1", "−2", "−3", "−4"], "site": "4 of 6", "place_angstrom": [2.53, 9.35, 5.47], "the_host_cells_atoms_by_number_of_bonds_in_r2scan": {"O": {"2": 1, "3": 39, "4": 31, "5": 1}, "Zr": {"5": 1, "6": 10, "7": 18, "8": 6, "9": 1}}, "structure_before_relaxing_made_from_the_r2scan_host": {"lattice_angstrom": [[11.041, -0.107, 0.122], [-0.105, 10.782, 0.028], [0.122, 0.026, 10.953]], "positions_angstrom": {"O1": [5.51, 8.08, 8.32], "O2": [8.86, 9.59, 6.84], "O3": [7.61, 2.28, 3.08], "O4": [1.16, 2.98, 8.62], "O5": [11.15, 0.5, 3.02], "O6": [10.38, 8.75, 3.16], "O7": [1.52, 3.02, 2.98], "O8": [6.47, 6.99, 5.69], "O9": [3.62, 4.67, 4.07], "O10": [1.68, 5.75, 6.64], "O11": [10.13, 2.62, 3.97], "O12": [0.01, 10.02, 5.31], "O13": [8.97, 2.96, 6.81], "O14": [3.44, 6.19, 1.74], "O15": [5.95, 10.81, 1.0], "O16": [10.96, 1.45, 0.61], "O17": [1.36, 7.7, 2.43], "O18": [6.65, 10.37, 7.87], "O19": [3.98, 9.47, 10.57], "O20": [6.3, 4.5, 7.44], "O21": [0.98, 7.93, 10.6], "O22": [0.72, 5.46, 1.34], "O23": [4.55, 5.43, 10.55], "O24": [4.47, 9.23, 6.11], "O25": [5.47, 8.26, 1.84], "O26": [9.02, 11.32, 9.09], "O27": [6.74, 1.75, 6.03], "O28": [7.2, 5.17, 1.77], "O29": [3.93, 6.95, 5.13], "O30": [5.68, 6.32, 3.46], "O31": [2.52, 0.99, 10.52], "O32": [7.64, -1.32, 10.39], "O33": [5.76, 2.84, 0.75], "O34": [9.82, 8.29, 8.94], "O35": [1.56, 7.88, 5.03], "O36": [2.75, 9.08, 8.3], "O37": [1.91, 10.08, 1.52], "O38": [4.08, 3.5, 6.29], "O39": [7.22, 4.72, 9.86], "O40": [0.88, 5.55, 4.19], "O41": [8.94, 8.22, 0.98], "O42": [7.56, 8.13, 3.37], "O43": [6.88, 9.59, 5.28], "O44": [6.84, 4.45, 4.73], "O45": [9.06, 0.79, 5.12], "O46": [0.67, 7.89, 7.31], "O47": [8.34, 10.53, 2.71], "O48": [5.5, -0.41, 3.36], "O49": [9.83, 6.15, 10.54], "O50": [5.21, 0.97, 9.47], "O51": [3.99, 3.34, 8.91], "O52": [4.86, 1.91, 4.15], "O53": [9.47, 3.35, 9.7], "O54": [9.57, 6.08, 2.7], "O55": [1.84, 5.56, 9.3], "O56": [7.26, 2.23, 8.6], "O57": [9.19, 7.46, 5.36], "O58": [6.47, 7.07, 10.67], "O59": [8.13, 1.59, 0.54], "O60": [2.18, 0.72, 4.27], "O61": [10.13, 5.5, 7.65], "O62": [3.83, 1.21, 1.72], "O63": [4.37, 0.84, 7.04], "O64": [9.39, 4.86, 4.84], "O65": [3.43, 8.74, 3.34], "O66": [2.5, 3.34, 0.59], "O67": [1.54, 2.87, 5.88], "O68": [10.7, 0.94, 7.19], "O69": [9.55, 3.51, 1.63], "O70": [7.68, 6.7, 8.24], "O71": [0.52, 10.59, 9.18], "O72": [4.08, 5.98, 7.49], "Zr73": [10.72, 9.62, 7.65], "Zr74": [2.8, 7.58, 6.77], "Zr75": [7.3, 9.25, 1.59], "Zr76": [3.0, 2.78, 4.47], "Zr77": [8.45, 4.33, 8.25], "Zr78": [0.15, 6.69, 9.0], "Zr79": [5.44, 2.51, 7.7], "Zr80": [7.26, 0.61, 10.04], "Zr81": [8.38, 7.53, 10.12], "Zr82": [1.66, 1.44, 1.62], "Zr83": [7.89, 3.7, 0.48], "Zr84": [10.78, 4.38, 3.03], "Zr85": [10.85, 1.71, 9.5], "Zr86": [5.32, 11.05, 5.41], "Zr87": [4.04, 9.83, 1.67], "Zr88": [5.87, 1.57, 2.38], "Zr89": [5.1, 5.24, 5.52], "Zr90": [5.41, 8.26, 4.19], "Zr91": [10.85, 6.29, 5.84], "Zr92": [1.23, 9.45, 3.61], "Zr93": [1.96, 9.71, 10.28], "Zr94": [7.88, 6.15, 3.91], "Zr95": [2.4, 4.1, 7.58], "Zr96": [9.0, 9.47, 4.52], "Zr97": [2.4, 5.25, 0.23], "Zr98": [5.48, 6.19, 1.32], "Zr99": [2.59, 6.54, 3.58], "Zr100": [8.26, 3.01, 4.91], "Zr101": [0.26, 1.38, 5.06], "Zr102": [9.49, 1.45, 2.2], "Zr103": [7.15, 8.35, 7.05], "Zr104": [4.1, 2.28, 10.67], "Zr105": [10.69, 7.28, 1.55], "Zr106": [8.44, 0.9, 7.16], "Zr107": [4.62, 9.93, 8.41], "Zr108": [5.67, 6.0, 8.92], "C109": [2.53, 9.35, 5.47]}}, "gap_in_hse06_ev": 4.98, "gap_in_r2scan_ev": 3.82, "levels": [{"charges": "+4/+3", "above_valence_edge_in_hse06_ev": null, "below_conduction_edge_in_hse06_ev": null, "notes_on_hse06": ["Here there is no value, as our model of point charges can't reliably place the carriers of charge +3."]}, {"charges": "+3/+2", "above_valence_edge_in_hse06_ev": null, "below_conduction_edge_in_hse06_ev": null, "notes_on_hse06": ["Here there is no value, as our model of point charges can't reliably place the carriers of charge +3."]}, {"charges": "+2/+1", "above_valence_edge_in_hse06_ev": 4.07, "below_conduction_edge_in_hse06_ev": 0.91, "above_valence_edge_in_r2scan_ev": 3.0}, {"charges": "+1/0", "above_valence_edge_in_hse06_ev": 3.01, "below_conduction_edge_in_hse06_ev": 1.97, "above_valence_edge_in_r2scan_ev": 2.18}, {"charges": "0/−1", "above_valence_edge_in_hse06_ev": 3.19, "below_conduction_edge_in_hse06_ev": 1.79, "above_valence_edge_in_r2scan_ev": 2.41}, {"charges": "−1/−2", "above_valence_edge_in_hse06_ev": 3.35, "below_conduction_edge_in_hse06_ev": 1.63, "above_valence_edge_in_r2scan_ev": 2.5}, {"charges": "−2/−3", "above_valence_edge_in_hse06_ev": 4.71, "below_conduction_edge_in_hse06_ev": 0.26, "above_valence_edge_in_r2scan_ev": 3.78}, {"charges": "−3/−4", "above_valence_edge_in_hse06_ev": 3.18, "below_conduction_edge_in_hse06_ev": 1.79, "above_valence_edge_in_r2scan_ev": 2.47}, {"charges": "+4/+2", "above_valence_edge_in_hse06_ev": 2.69, "below_conduction_edge_in_hse06_ev": 2.29, "above_valence_edge_in_r2scan_ev": 1.92}, {"charges": "+2/0", "above_valence_edge_in_hse06_ev": 3.54, "below_conduction_edge_in_hse06_ev": 1.44, "above_valence_edge_in_r2scan_ev": 2.59}, {"charges": "−2/−4", "above_valence_edge_in_hse06_ev": 3.95, "below_conduction_edge_in_hse06_ev": 1.03, "above_valence_edge_in_r2scan_ev": 3.12}, {"charges": "+2/−2", "above_valence_edge_in_hse06_ev": 3.4, "below_conduction_edge_in_hse06_ev": 1.58, "above_valence_edge_in_r2scan_ev": 2.52}], "vertical_levels": [{"from_charge": "+2", "to_charge": "+3", "above_valence_edge_in_hse06_ev": -0.16, "below_conduction_edge_in_hse06_ev": 5.13, "notes_on_hse06": ["Here it lies within the valence band."]}, {"from_charge": "+1", "to_charge": "+2", "above_valence_edge_in_hse06_ev": 1.0, "below_conduction_edge_in_hse06_ev": 3.98}, {"from_charge": "+1", "to_charge": "0", "above_valence_edge_in_hse06_ev": 4.2, "below_conduction_edge_in_hse06_ev": 0.78}, {"from_charge": "0", "to_charge": "+1", "above_valence_edge_in_hse06_ev": 1.61, "below_conduction_edge_in_hse06_ev": 3.37}, {"from_charge": "0", "to_charge": "−1", "above_valence_edge_in_hse06_ev": 4.34, "below_conduction_edge_in_hse06_ev": 0.64}, {"from_charge": "−1", "to_charge": "0", "above_valence_edge_in_hse06_ev": 2.0, "below_conduction_edge_in_hse06_ev": 2.98}, {"from_charge": "−1", "to_charge": "−2", "above_valence_edge_in_hse06_ev": 4.21, "below_conduction_edge_in_hse06_ev": 0.76}, {"from_charge": "−2", "to_charge": "−1", "above_valence_edge_in_hse06_ev": 2.43, "below_conduction_edge_in_hse06_ev": 2.55}, {"from_charge": "−3", "to_charge": "−2", "above_valence_edge_in_hse06_ev": 2.17, "below_conduction_edge_in_hse06_ev": 2.8}, {"from_charge": "−3", "to_charge": "−4", "above_valence_edge_in_hse06_ev": 4.75, "below_conduction_edge_in_hse06_ev": 0.23}, {"from_charge": "−4", "to_charge": "−3", "above_valence_edge_in_hse06_ev": 2.09, "below_conduction_edge_in_hse06_ev": 2.89}], "u_by_charge_in_hse06_ev": {"+1": -1.06, "0": 0.18, "−1": 0.16, "−2": 1.37, "−3": -1.53}, "states_in_hse06": [{"charge": "+4", "unpaired_electrons": 0, "lowest_of_the_charges_tried_at_fermi_levels": "unknown, as one charge has no reliable energy", "formation_energy_in_r2scan_ev": -4.92, "correction_included_in_hse06_ev": 1.51, "bonds_of_the_added_C": "O at 1.21, O at 1.29, O at 1.35 Å", "unpaired_electrons_tried_in_either_method": [0], "starts": {"HSE06": 1, "r²SCAN": 17}, "largest_force_ev_per_angstrom": 0.008, "relaxed_positions_of_atoms_that_moved_over_0.15_angstrom": {"O1": [6.02, 8.01, 8.5], "O2": [8.71, 9.71, 6.51], "O3": [7.44, 2.26, 3.16], "O4": [1.09, 2.78, 8.5], "O5": [12.35, 0.65, 3.66], "O6": [10.5, 9.04, 3.03], "O7": [1.62, 3.2, 2.8], "O8": [6.68, 6.87, 5.62], "O9": [3.62, 4.83, 4.32], "O10": [1.73, 5.55, 6.59], "O11": [10.16, 2.53, 3.7], "O14": [3.37, 5.98, 1.88], "O15": [5.96, 11.11, 1.1], "O16": [10.8, 1.31, 0.76], "O18": [6.82, 10.56, 8.15], "O19": [4.1, 9.56, 10.66], "O22": [0.61, 5.57, 1.17], "O23": [4.4, 5.91, 10.52], "O24": [2.0, 10.9, 7.14], "O26": [9.08, 11.61, 9.39], "O28": [7.15, 5.26, 1.99], "O29": [4.0, 7.18, 5.37], "O31": [2.17, 0.86, 10.36], "O32": [7.22, -1.14, 10.49], "O33": [5.0, 3.33, 0.79], "O34": [9.23, 8.37, 8.44], "O35": [1.54, 7.86, 5.19], "O36": [3.19, 8.8, 8.4], "O38": [4.06, 3.3, 6.29], "O39": [7.04, 4.41, 9.81], "O41": [8.86, 8.58, 0.91], "O42": [7.56, 8.32, 3.53], "O43": [6.0, 9.41, 5.81], "O46": [0.61, 7.65, 7.55], "O47": [8.49, 10.71, 2.68], "O48": [5.66, -0.5, 3.35], "O49": [9.62, 6.52, 10.72], "O50": [5.25, 1.14, 9.48], "O52": [4.67, 2.02, 3.87], "O53": [9.68, 4.3, 9.63], "O54": [9.57, 6.27, 2.65], "O55": [1.71, 5.39, 9.24], "O56": [7.37, 2.32, 8.48], "O57": [9.36, 7.57, 5.45], "O58": [6.87, 6.66, 10.81], "O59": [7.67, 2.23, 0.58], "O60": [3.34, -0.04, 5.26], "O61": [10.11, 5.4, 7.41], "O62": [3.72, 1.2, 1.53], "O63": [4.34, 0.46, 7.13], "O64": [9.39, 4.83, 4.62], "O66": [2.19, 3.28, 0.34], "O67": [1.52, 2.74, 5.76], "O68": [10.62, 0.73, 7.31], "O69": [9.5, 3.77, 1.53], "O70": [7.76, 6.35, 8.24], "O71": [0.41, 10.08, 9.11], "Zr73": [10.68, 9.38, 7.41], "Zr74": [2.71, 7.29, 7.0], "Zr75": [7.23, 9.49, 1.72], "Zr76": [2.93, 3.01, 4.32], "Zr77": [8.37, 4.31, 8.11], "Zr78": [-0.11, 6.16, 9.04], "Zr80": [7.28, 0.92, 10.09], "Zr81": [8.2, 7.97, 10.09], "Zr83": [8.27, 4.81, 0.29], "Zr85": [11.23, 1.19, 9.5], "Zr86": [5.33, 11.25, 5.12], "Zr88": [5.75, 2.08, 2.07], "Zr93": [2.05, 9.45, 10.16], "Zr95": [2.35, 3.9, 7.56], "Zr96": [9.12, 9.57, 4.38], "Zr99": [2.66, 6.61, 3.7], "Zr101": [0.1, 1.4, 5.17], "Zr102": [9.13, 1.82, 1.92], "Zr103": [7.53, 8.09, 6.99], "Zr104": [3.85, 2.26, 10.55], "Zr105": [10.67, 7.48, 1.51], "Zr107": [5.06, 9.74, 8.83], "Zr108": [5.76, 5.87, 9.0], "C109": [3.06, 10.95, 6.55]}}, {"charge": "+3", "unpaired_electrons": 1, "carriers": "some trapped elsewhere in the film", "lowest_of_the_charges_tried_at_fermi_levels": "unknown, as one charge has no reliable energy", "bonds_of_the_added_C": "O at 1.21, O at 1.29, O at 1.35 Å", "atoms_with_most_spin": [{"atom": "Zr102", "spin": 0.25, "from_the_added_atom_angstrom": 7.3, "bonds": "O at 2.06, O at 2.07, O at 2.10, O at 2.11, O at 2.14, O at 2.31 Å"}, {"atom": "Zr80", "spin": 0.24, "from_the_added_atom_angstrom": 5.5, "bonds": "O at 2.04, O at 2.10, O at 2.13, O at 2.18, O at 2.19, O at 2.29, O at 2.31 Å"}, {"atom": "Zr75", "spin": 0.18, "from_the_added_atom_angstrom": 6.5, "bonds": "O at 2.01, O at 2.04, O at 2.15, O at 2.18, O at 2.22, O at 2.24, O at 2.48 Å"}], "other_minima": [{"uncorrected_energy_over_this_in_hse06_ev": 0.58, "unpaired_electrons": 1}, {"uncorrected_energy_over_this_in_hse06_ev": 0.66, "unpaired_electrons": 1, "carriers": "on or beside the defect"}], "unpaired_electrons_tried_in_either_method": [1], "starts": {"HSE06": 3, "r²SCAN": 27}, "largest_force_ev_per_angstrom": 0.018, "relaxed_positions_of_atoms_that_moved_over_0.15_angstrom": {"O1": [6.01, 8.0, 8.43], "O2": [8.73, 9.7, 6.56], "O3": [7.43, 2.23, 3.13], "O4": [1.14, 2.78, 8.5], "O5": [12.38, 0.66, 3.68], "O6": [10.5, 9.01, 3.05], "O7": [1.62, 3.2, 2.8], "O8": [6.69, 6.84, 5.6], "O9": [3.61, 4.81, 4.32], "O10": [1.73, 5.56, 6.58], "O11": [10.16, 2.49, 3.7], "O13": [9.07, 2.93, 6.68], "O14": [3.37, 5.99, 1.87], "O15": [5.95, 11.19, 1.13], "O16": [10.81, 1.31, 0.74], "O18": [6.84, 10.61, 8.18], "O19": [4.1, 9.57, 10.7], "O20": [6.23, 4.41, 7.34], "O22": [0.6, 5.56, 1.17], "O23": [4.37, 5.97, 10.49], "O24": [2.06, 10.89, 7.18], "O26": [9.12, 11.64, 9.4], "O28": [7.15, 5.3, 1.96], "O29": [4.02, 7.18, 5.36], "O31": [2.19, 0.84, 10.36], "O32": [7.09, -1.18, 10.46], "O33": [4.91, 3.43, 0.81], "O34": [9.26, 8.33, 8.48], "O35": [1.55, 7.85, 5.18], "O36": [3.21, 8.78, 8.44], "O38": [4.06, 3.27, 6.3], "O39": [6.99, 4.42, 9.75], "O41": [8.87, 8.62, 0.89], "O42": [7.58, 8.31, 3.52], "O43": [6.06, 9.42, 5.78], "O46": [0.63, 7.65, 7.55], "O47": [8.53, 10.71, 2.81], "O48": [5.67, -0.5, 3.35], "O49": [9.6, 6.5, 10.74], "O50": [5.28, 1.18, 9.53], "O52": [4.68, 2.03, 3.87], "O53": [9.65, 4.3, 9.62], "O54": [9.58, 6.26, 2.66], "O55": [1.68, 5.4, 9.24], "O56": [7.4, 2.34, 8.48], "O57": [9.35, 7.55, 5.49], "O58": [6.83, 6.66, 10.76], "O59": [7.57, 2.47, 0.54], "O60": [3.38, -0.01, 5.29], "O61": [10.13, 5.41, 7.41], "O62": [3.71, 1.24, 1.53], "O63": [4.4, 0.45, 7.16], "O64": [9.39, 4.81, 4.61], "O66": [2.14, 3.27, 0.31], "O67": [1.51, 2.75, 5.76], "O68": [10.65, 0.74, 7.31], "O69": [9.51, 3.73, 1.52], "O70": [7.76, 6.34, 8.21], "O71": [0.43, 10.08, 9.11], "Zr73": [10.68, 9.38, 7.43], "Zr74": [2.73, 7.3, 7.0], "Zr75": [7.27, 9.6, 1.71], "Zr76": [2.93, 2.99, 4.33], "Zr77": [8.37, 4.31, 8.08], "Zr78": [-0.13, 6.18, 9.06], "Zr80": [7.35, 0.92, 10.15], "Zr81": [8.19, 7.96, 10.12], "Zr83": [8.21, 4.69, 0.28], "Zr85": [11.27, 1.2, 9.5], "Zr86": [5.37, 11.26, 5.12], "Zr88": [5.72, 2.17, 2.05], "Zr93": [2.06, 9.44, 10.15], "Zr95": [2.38, 3.92, 7.55], "Zr96": [9.12, 9.55, 4.41], "Zr98": [5.36, 6.26, 1.37], "Zr99": [2.67, 6.61, 3.69], "Zr101": [0.09, 1.41, 5.16], "Zr102": [9.04, 1.75, 1.81], "Zr103": [7.56, 8.04, 6.97], "Zr104": [3.84, 2.27, 10.55], "Zr105": [10.66, 7.46, 1.52], "Zr107": [5.14, 9.73, 8.91], "Zr108": [5.73, 5.87, 8.98], "C109": [3.12, 10.96, 6.59]}}, {"charge": "+2", "unpaired_electrons": 0, "carriers": "on or beside the defect", "lowest_of_the_charges_tried_at_fermi_levels": "unknown, as one charge has no reliable energy", "formation_energy_in_r2scan_ev": -1.08, "correction_included_in_hse06_ev": 0.44, "bonds_of_the_added_C": "O at 1.24, O at 1.33, Zr at 2.29 Å", "other_minima": [{"uncorrected_energy_over_this_in_hse06_ev": 1.1, "unpaired_electrons": 0}], "unpaired_electrons_tried_in_either_method": [0, 2], "starts": {"HSE06": 2, "r²SCAN": 37}, "largest_force_ev_per_angstrom": 0.015, "relaxed_positions_of_atoms_that_moved_over_0.15_angstrom": {"O2": [8.66, 9.74, 6.51], "O7": [1.65, 2.86, 3.0], "O8": [6.61, 6.92, 5.73], "O9": [3.65, 4.83, 4.27], "O10": [1.54, 5.79, 6.85], "O14": [3.45, 6.06, 1.85], "O18": [6.81, 10.33, 8.13], "O24": [2.6, 9.7, 5.85], "O29": [3.95, 7.16, 5.26], "O34": [9.23, 8.39, 8.52], "O35": [1.36, 7.69, 5.03], "O36": [2.94, 8.97, 8.36], "O40": [0.95, 5.38, 4.21], "O41": [8.82, 8.08, 1.05], "O42": [7.52, 8.31, 3.58], "O43": [5.96, 9.39, 5.77], "O45": [9.03, 0.9, 5.02], "O46": [0.61, 8.01, 7.49], "O52": [4.8, 2.04, 4.01], "O60": [2.29, 0.62, 4.52], "O63": [4.57, 0.64, 7.17], "O70": [7.62, 6.51, 8.31], "Zr73": [10.54, 9.65, 7.6], "Zr74": [2.65, 7.59, 6.82], "Zr76": [3.02, 2.97, 4.46], "Zr78": [0.22, 6.55, 8.92], "Zr86": [5.28, 11.23, 5.32], "Zr89": [5.16, 5.32, 5.66], "Zr96": [9.11, 9.54, 4.42], "Zr103": [7.34, 8.26, 7.14], "Zr107": [4.81, 9.89, 8.61], "C109": [3.06, 10.68, 5.24]}}, {"charge": "+1", "unpaired_electrons": 1, "carriers": "on or beside the defect", "lowest_of_the_charges_tried_at_fermi_levels": "unknown, as one charge has no reliable energy", "formation_energy_in_r2scan_ev": 1.92, "correction_included_in_hse06_ev": 0.17, "bonds_of_the_added_C": "O at 1.19, Zr at 2.37, Zr at 2.44 Å", "atoms_with_most_spin": [{"atom": "C109", "spin": 0.54}, {"atom": "O60", "spin": 0.19, "from_the_added_atom_angstrom": 1.2, "bonds": "C at 1.19, Zr at 2.56, Zr at 2.59 Å"}], "unpaired_electrons_tried_in_either_method": [1], "starts": {"HSE06": 2, "r²SCAN": 45}, "largest_force_ev_per_angstrom": 0.041, "relaxed_positions_of_atoms_that_moved_over_0.15_angstrom": {"O1": [5.49, 8.17, 8.5], "O5": [11.38, 0.52, 3.15], "O7": [1.64, 2.92, 3.01], "O9": [3.74, 4.82, 4.1], "O24": [4.78, 9.22, 6.28], "O28": [7.1, 5.04, 1.7], "O60": [2.97, -0.29, 4.96], "O70": [7.62, 6.87, 8.23], "Zr76": [3.0, 3.06, 4.51], "Zr89": [5.16, 5.36, 5.6], "Zr92": [1.09, 9.32, 3.51], "Zr94": [7.96, 6.23, 4.04], "Zr101": [0.12, 1.45, 5.15], "Zr103": [6.95, 8.5, 7.07], "C109": [2.26, 11.52, 4.9]}}, {"charge": "0", "unpaired_electrons": 2, "carriers": "on or beside the defect", "lowest_of_the_charges_tried_at_fermi_levels": "unknown, as one charge has no reliable energy", "formation_energy_in_r2scan_ev": 4.1, "bonds_of_the_added_C": "O at 1.25, Zr at 2.44, Zr at 2.44, Zr at 2.46, Zr at 2.88 Å", "atoms_with_most_spin": [{"atom": "C109", "spin": 0.93}, {"atom": "O60", "spin": 0.44, "from_the_added_atom_angstrom": 1.2, "bonds": "C at 1.25, Zr at 2.27 Å"}, {"atom": "Zr101", "spin": 0.12, "from_the_added_atom_angstrom": 2.4, "bonds": "O at 2.08, O at 2.14, O at 2.14, O at 2.18, O at 2.23, O at 2.29, C at 2.44 Å"}], "other_minima": [{"uncorrected_energy_over_this_in_hse06_ev": 0.2, "unpaired_electrons": 0}, {"uncorrected_energy_over_this_in_hse06_ev": 0.28, "unpaired_electrons": 0}], "unpaired_electrons_tried_in_either_method": [0, 2], "starts": {"HSE06": 5, "r²SCAN": 50}, "largest_force_ev_per_angstrom": 0.02, "relaxed_positions_of_atoms_that_moved_over_0.15_angstrom": {"O1": [5.5, 8.14, 8.5], "O24": [4.77, 9.18, 6.3], "O60": [3.15, -0.05, 5.01], "O70": [7.63, 6.85, 8.23], "Zr76": [3.0, 2.97, 4.48], "Zr92": [1.12, 9.36, 3.54], "Zr103": [6.95, 8.48, 7.06], "C109": [2.24, 11.38, 4.33]}}, {"charge": "−1", "unpaired_electrons": 1, "carriers": "on or beside the defect", "lowest_of_the_charges_tried_at_fermi_levels": "unknown, as one charge has no reliable energy", "formation_energy_in_r2scan_ev": 6.52, "correction_included_in_hse06_ev": -0.01, "bonds_of_the_added_C": "O at 1.32, Zr at 2.33, Zr at 2.35, Zr at 2.44, Zr at 2.60 Å", "atoms_with_most_spin": [{"atom": "C109", "spin": 0.48}, {"atom": "O60", "spin": 0.2, "from_the_added_atom_angstrom": 1.3, "bonds": "C at 1.32, Zr at 2.15, Zr at 2.25 Å"}, {"atom": "Zr101", "spin": 0.12, "from_the_added_atom_angstrom": 2.4, "bonds": "O at 2.10, O at 2.13, O at 2.13, O at 2.18, O at 2.23, O at 2.26, C at 2.44 Å"}], "other_minima": [{"uncorrected_energy_over_this_in_hse06_ev": 0.19, "unpaired_electrons": 1}], "unpaired_electrons_tried_in_either_method": [1, 3], "starts": {"HSE06": 2, "r²SCAN": 39}, "largest_force_ev_per_angstrom": 0.011, "relaxed_positions_of_atoms_that_moved_over_0.15_angstrom": {"O24": [4.7, 9.22, 6.21], "O52": [4.99, 2.12, 4.0], "O60": [3.23, 0.62, 5.01], "O63": [4.47, 0.84, 7.15], "O70": [7.62, 6.87, 8.22], "Zr103": [6.96, 8.47, 7.03], "C109": [2.18, 11.39, 4.11]}}, {"charge": "−2", "unpaired_electrons": 0, "carriers": "on or beside the defect", "lowest_of_the_charges_tried_at_fermi_levels": "unknown, as one charge has no reliable energy", "formation_energy_in_r2scan_ev": 9.02, "correction_included_in_hse06_ev": 0.13, "bonds_of_the_added_C": "O at 1.41, Zr at 2.26, Zr at 2.29, Zr at 2.30, Zr at 2.49 Å", "unpaired_electrons_tried_in_either_method": [0, 2], "starts": {"HSE06": 2, "r²SCAN": 37}, "largest_force_ev_per_angstrom": 0.008, "relaxed_positions_of_atoms_that_moved_over_0.15_angstrom": {"O24": [4.68, 9.21, 6.22], "O52": [5.0, 2.15, 3.96], "O60": [3.24, 0.63, 4.99], "O63": [4.46, 0.83, 7.18], "O70": [7.61, 6.88, 8.22], "Zr86": [5.14, 11.18, 5.34], "Zr103": [6.94, 8.48, 7.03], "C109": [2.07, 11.47, 4.1]}}, {"charge": "−3", "unpaired_electrons": 1, "carriers": "on or beside the defect", "lowest_of_the_charges_tried_at_fermi_levels": "unknown, as one charge has no reliable energy", "formation_energy_in_r2scan_ev": 12.79, "correction_included_in_hse06_ev": 0.46, "bonds_of_the_added_C": "Zr at 2.15, Zr at 2.30, Zr at 2.33, Zr at 2.49 Å", "atoms_with_most_spin": [{"atom": "C109", "spin": 0.61}, {"atom": "O36", "spin": 0.17, "from_the_added_atom_angstrom": 2.3, "bonds": "Zr at 2.07, Zr at 2.12, Zr at 2.27 Å"}], "unpaired_electrons_tried_in_either_method": [1], "starts": {"HSE06": 3, "r²SCAN": 47}, "largest_force_ev_per_angstrom": 0.038, "relaxed_positions_of_atoms_that_moved_over_0.15_angstrom": {"O1": [5.34, 8.2, 8.3], "O4": [1.17, 2.76, 8.55], "O10": [1.6, 5.69, 6.8], "O16": [10.93, 1.57, 0.71], "O21": [0.86, 7.95, 10.79], "O24": [4.82, 9.35, 6.06], "O26": [8.96, 11.48, 9.09], "O28": [7.05, 5.06, 1.67], "O33": [5.72, 2.78, 0.61], "O34": [10.0, 8.32, 9.0], "O36": [2.25, 7.65, 8.88], "O39": [7.33, 4.9, 9.82], "O43": [7.02, 9.72, 5.18], "O46": [0.42, 7.78, 7.1], "O55": [1.66, 5.17, 9.42], "O63": [4.45, 0.97, 6.84], "O69": [9.41, 3.53, 1.7], "O70": [7.59, 7.01, 8.21], "O71": [0.29, 10.58, 9.42], "Zr73": [10.92, 9.63, 7.68], "Zr74": [2.65, 7.57, 6.85], "Zr78": [0.34, 6.74, 8.98], "Zr86": [5.47, 11.18, 5.27], "Zr93": [1.91, 9.54, 10.09], "Zr103": [7.0, 8.56, 7.01], "Zr104": [4.0, 2.15, 10.61], "Zr107": [4.44, 10.04, 8.17], "Zr108": [5.68, 6.17, 8.9], "C109": [2.35, 9.67, 7.83]}}, {"charge": "−4", "unpaired_electrons": 0, "carriers": "on or beside the defect", "lowest_of_the_charges_tried_at_fermi_levels": "unknown, as one charge has no reliable energy", "formation_energy_in_r2scan_ev": 15.26, "correction_included_in_hse06_ev": 0.78, "bonds_of_the_added_C": "Zr at 2.09, Zr at 2.21, Zr at 2.22, Zr at 2.35 Å", "unpaired_electrons_tried_in_either_method": [0], "starts": {"HSE06": 1, "r²SCAN": 45}, "largest_force_ev_per_angstrom": 0.006, "relaxed_positions_of_atoms_that_moved_over_0.15_angstrom": {"O1": [5.32, 8.26, 8.31], "O2": [8.9, 9.51, 6.98], "O3": [7.49, 2.1, 3.3], "O4": [1.11, 2.65, 8.43], "O5": [11.01, 0.43, 3.14], "O10": [1.52, 5.6, 6.85], "O14": [3.5, 6.4, 1.77], "O15": [5.88, 10.68, 0.88], "O16": [10.76, 1.49, 0.86], "O18": [6.71, 10.58, 7.89], "O19": [3.73, 9.55, 10.52], "O21": [1.13, 7.49, 10.87], "O23": [4.65, 6.05, 10.43], "O24": [4.87, 9.41, 6.06], "O26": [9.02, 11.55, 9.19], "O27": [6.85, 1.86, 6.07], "O28": [6.92, 4.9, 1.76], "O31": [2.12, 1.56, 10.73], "O32": [7.75, -1.21, 10.27], "O33": [5.74, 2.73, 0.56], "O34": [10.38, 8.32, 9.15], "O36": [2.31, 7.29, 8.91], "O39": [7.24, 4.91, 9.84], "O41": [9.21, 8.45, 0.87], "O43": [7.04, 9.71, 5.15], "O46": [0.42, 7.71, 7.08], "O50": [5.07, 1.05, 9.34], "O52": [4.86, 2.0, 3.99], "O55": [1.57, 4.94, 9.45], "O56": [7.22, 2.36, 8.69], "O58": [7.08, 7.28, 11.29], "O59": [7.92, 1.58, 0.7], "O61": [9.97, 5.47, 7.66], "O63": [4.45, 1.02, 6.77], "O66": [3.15, 3.94, 0.61], "O69": [9.32, 3.5, 1.78], "O70": [7.58, 7.13, 8.32], "O71": [0.47, 10.58, 9.45], "O72": [4.19, 6.0, 7.38], "Zr73": [11.06, 9.62, 7.65], "Zr74": [2.64, 7.58, 6.88], "Zr75": [7.3, 9.11, 1.41], "Zr77": [8.49, 4.21, 8.35], "Zr78": [0.33, 6.48, 8.88], "Zr81": [8.67, 7.68, 10.01], "Zr82": [1.53, 1.29, 1.76], "Zr85": [10.97, 1.58, 9.75], "Zr86": [5.53, 11.25, 5.24], "Zr88": [5.91, 1.51, 2.18], "Zr93": [1.9, 9.16, 9.88], "Zr94": [7.91, 6.22, 4.06], "Zr95": [2.31, 3.91, 7.62], "Zr97": [2.42, 5.69, 0.11], "Zr102": [9.34, 1.42, 2.34], "Zr103": [6.97, 8.65, 7.02], "Zr104": [3.92, 2.4, 10.68], "Zr106": [8.57, 0.84, 7.21], "Zr107": [4.35, 10.13, 8.11], "Zr108": [5.7, 6.19, 8.74], "C109": [2.36, 9.6, 7.76]}}]}